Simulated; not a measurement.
{"formula": "RbCoF3", "space_group": "Pm-3m", "property": "relaxed structure and ground state", "method": {"name": "revPBE+D3", "program": "dft", "in_general": "The crystal is relaxed with density functional theory in a plane-wave PAW code, using revPBE+D3, with spin. That is revPBE, a GGA functional, with the D3(BJ) correction for dispersion forces. DFT starts from a learned potential's guess (PET-MAD or PET-OMat) where that lies near the starting structure, and from the starting structure too where the guess goes far. A few collinear magnetic orders are tried wherever a moment survives, and the relaxation keeps the starting symmetry unless such an order lowers it. All this is at 0 K, for perfectly ordered crystals, without zero-point energy, spin–orbit coupling or a Hubbard U."}, "values": {"volume_Å3_per_atom": 14.66, "density_g_per_cm3": 4.56, "formation_energy_eV_per_atom": -2.133, "band_gap_eV": 0.85, "least_direct_gap_eV": 0.85, "magnetic_order": "antiferromagnetic", "net_spin_moment_μB_per_formula_unit": 0.0, "largest_atomic_spin_moment_μB": 2.53}, "structure": {"cell": {"a": 4.185}, "sites": [["Rb", "1a", 0, 0, 0], ["Co", "1b", 0.5, 0.5, 0.5], ["F", "3c", 0, 0.5, 0.5]], "relaxed_in": "revPBE+D3", "starting_structure": "a calculated one from the Materials Cloud three-dimensional crystals database, as copied in the data set Massive Atomic Diversity", "before_relaxation": {"space_group": "Pm-3m", "cell": {"a": 4.081}, "sites": [["Rb", "1a", 0, 0, 0], ["Co", "1b", 0.5, 0.5, 0.5], ["F", "3c", 0, 0.5, 0.5]]}}, "notes_on_the_results": {"notes": ["Relaxed RbCoF₃: space group Pm-3m, 5 atoms in the primitive cell, 14.66 Å³ per atom, 4.56 g/cm³", "Neighbours: Rb has 12 F at 2.96 Å [RbF₁₂ cuboctahedron]. Co has 6 F at 2.09 Å [CoF₆ octahedron]. F has 2 Co at 2.09 Å (180° apart) and 4 Rb at 2.96 Å. The shortest Rb–Co distance is 3.62 Å.", "Formation energy: −2.133 eV per atom, from bcc Rb (space group Im-3m), ferromagnetic hcp Co (space group P6_3/mmc) and F₂ molecules.", "Magnetism: antiferromagnetic, with no net moment. Spins are opposed in all of the Co–Co pairs at 4.18 Å and in none at 5.92 Å. The spins form alternating (111) layers, 2.4 Å apart. The pairs that F bridges at over 140° are Co–F–Co at 4.18 Å (180°), all opposed. The moments within atomic spheres, whose radii are about 0.4 of each atom's shortest bond and so grow with it, are Co ±2.53 μB.", "This is the lowest state found from 16 collinear starts. On the structure to which parallel spins first relaxed, rougher runs with fewer k-points give the states these energies in meV per Co, by the share of Co–Co pairs that are opposed: 2/3 at 4.18 Å, −24; half at 4.18 Å, −17.9; 1/3 at 4.18 Å, −17.5; parallel, 0; this order (all at 4.18 Å), +30. With each relaxed and with the full k-points, this state lies 79 meV per Co below parallel spins. The order that is lowest in the list ends 169 meV per Co above this one. The list leaves out the state without moments, which lies at +974.", "The starting symmetry leaves electrons in a partly filled degenerate level, so strains that split it were tried too, and led to this state. The crystal then relaxed back to that symmetry, or nearly.", "Parallel spins gain 140 meV per Co when they are relaxed from bonds that are long and short in turn from ion to ion, which the starting symmetry forbids. The comparison of the orders is with that state, and so holds a change of structure, and perhaps of the orbitals' filling, that the list's differences don't.", "Band gap (revPBE+D3): 0.85 eV, direct. That is in the zone of the magnetic cell, which is twice as large as the crystal's primitive cell and folds its bands."]}, "run_times": {"this_calculation": ["revPBE+D3 single point, 15 runs (spin-polarised): from 4 s (5 atoms, 128 k-points) to 26 s (10 atoms, 588 k-points) on 4 vCPUs, summing to 2.6 min.", "revPBE+D3 relaxation, 2 runs (5 atoms, spin-polarised, 5 steps): 27 s (9×9×9 k-mesh) and 43 s (500 k-points) on 4 vCPUs (Intel Xeon).", "revPBE+D3 single point, 7 runs: from 7 s (5 atoms, 256 k-points, light settings) to 48 s (10 atoms, 384 k-points, spin-polarised) on 4 vCPUs, summing to 2.2 min.", "revPBE+D3 single point (10 atoms, 384 k-points, spin-polarised): 21 s on 16 vCPUs (Intel Xeon).", "revPBE+D3 relaxation, 2 runs (spin-polarised): 7 s (10 atoms, 5×5×5 k-mesh, 5 steps) and 20 s (5 atoms, 256 k-points, 7 steps) on 4 vCPUs.", "revPBE+D3 relaxation, 5 runs (10 atoms, spin-polarised): from 5 s (250 k-points, 7 steps) to 26 s (5×5×5 k-mesh, 6 steps) on 16 vCPUs (AMD EPYC), summing to 64 s.", "revPBE+D3 single point with band energies (10 atoms, 320 k-points, bands at 102 k-points, spin-polarised): 6 s on 16 vCPUs (AMD EPYC).", "revPBE+D3 single point with band energies (10 atoms, 320 k-points, bands at 30 k-points, spin-polarised): 23 s on 4 vCPUs (Intel Xeon).", "s-dftd3, D3 dispersion energies at several volumes (5 atoms): 1 s on 4 vCPUs (Intel Xeon).", "Together these used 51 vCPU-minutes."]}}